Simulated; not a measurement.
{"formula": "GaZr3N2", "space_group": "P6_3/mmc", "property": "phonon-limited electrical resistivity", "method": {"name": "Harmonic phonons and their coupling to the electrons by linear response in r²SCAN, without spin–orbit coupling, and then the Boltzmann equation, whose result our own script scales to the converged plasma energy", "program": "dft", "known_error": "In our tests it gave 0.35 to 1.6 times the measured resistivities of 37 compounds, and typically 0.85 times."}, "notes": ["The mesh of phonons stands for a supercell 13 Å wide. The electrons' smearing of 0.4 eV, with which the phonons were calculated, can hide a weak charge-density wave. For the sums over the Fermi surface, the phonons and their coupling were interpolated onto a much denser mesh.", "The resistivity that is given without an axis is the inverse of the conductivity's mean over directions, the mean free path is a mean too, and the plasma energy a root mean square.", "In our tests on 20 superconductors, λ in r²SCAN was typically 1.5 times the value inferred from experiment."], "values": {"resistivity_300K_microohm_cm": 68, "resistivity_by_axis_300K_microohm_cm": {"a": 67, "c": 69}, "resistivity_rise_300K_percent_per_K": 0.41, "resistivity_77K_microohm_cm": 7.6, "resistivity_of_8nm_wire_along_best_of_three_axes_300K_microohm_cm": 87, "current_weighted_mean_free_path_300K_nm": 3.3, "drude_lifetime_300K_fs": 7.8, "electronic_thermal_conductivity_by_wiedemann_franz_300K_W_per_m_K": 11, "plasma_energy_eV": 3.0, "plasma_energy_by_axis_eV": {"a": 3.1, "c": 3.0}, "root_mean_square_fermi_speed_1e6_m_per_s": 0.33, "states_of_both_spins_at_fermi_level_per_eV_per_atom": 0.48, "electron_phonon_coupling_lambda": 0.62, "transport_electron_phonon_coupling": 0.64, "phonon_energy_below_which_half_of_the_transport_coupling_lies_meV": 24, "phonon_energy_below_which_half_of_the_resistivity_at_77K_lies_meV": 19}, "structure": {"cell": {"a": 3.24, "c": 19.42}, "sites": [["Ga", "2b", 0, 0, 0.25], ["Zr", "2a", 0, 0, 0], ["Zr", "4f", "1/3", "2/3", 0.1355], ["N", "4f", "1/3", "2/3", 0.5675]], "relaxed_in": "r²SCAN", "starting_structure": "a calculated one from the Open Quantum Materials Database"}, "ground_state": {"method": "r²SCAN", "program": "dft", "energy_above_hull_meV_per_atom": 65, "magnetic_order": "none"}, "notes_on_the_results": {"notes": ["In μΩ cm, the resistivity is 1207 times the transport coupling, λ_tr, over the square of the plasma energy in eV, times 0.88 for how fully 300 K excites the phonons, and times 0.91 for the rest: the current favours the states that scatter least, and the bands change within kT of the Fermi level. The rise with temperature and the value at 77 K are by Ziman's formula, which at 77 K lay 10 to 80% above the full Boltzmann equation in our tests.", "The wire is a square one along a, the best of three directions at right angles, whose walls scatter every electron diffusely. Wires in other directions may differ: in our two tests on cubic metals, they gave up to 7% more in NiAl, and about twice as much in ReO₃.", "The mean free path isn't scaled to the converged plasma energy, and its convergence with the mesh for the Fermi surface wasn't checked. With an eighth of the points on the mesh for the Fermi surface, the resistivity comes out within 1%, and the wire's differs by under 1%. The density of states on the mesh for the Fermi surface is 4% above the converged one, so λ is probably about as much too high. The figure that is given for the states at the Fermi level is the converged one, and not the mesh's. The phonons' own mesh wasn't refined. At q = (0, 0, 0.5) and q = (0.5, 0, 0.5) in the reciprocal axes of the cell that is given, where a distortion would double the primitive cell, the phonons are merely interpolated, so an instability there could be missed."]}, "run_times": {"this_property": ["r²SCAN single point, 2 runs (12 atoms): 10 s (98 k-points) and 24 s (675 k-points) on 4 vCPUs (Intel Xeon).", "r²SCAN relaxation (12 atoms, 288 k-points, 5 steps): 14 s on 4 vCPUs (Intel Xeon 6975P-C).", "r²SCAN DFPT electron–phonon coupling with its ground state, Boltzmann resistivity and Eliashberg equations (12 atoms, 432 k-points, 16-point q-mesh, 8,192-point fine k- and q-mesh): 41 min on 60 vCPUs (Intel Xeon).", "Together these used 41 vCPU-hours."]}}